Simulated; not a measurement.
{"fragment": "IrCl(CO)3", "formula": "IrC3O3Cl", "covered_by": "Cl*, 12 in the cell, or 7.6 a nm²", "face": "IrSi(011)", "about": "Part of a network of reactions for the thermal atomic layer deposition of IrSi on itself. The slab was cut from the crystal at rev-vdW-DF2's lattice (a = 5.556, b = 3.295, c = 6.265 Å), and is 7.4 Å thick, with its lowest 50% of atoms held and Si outermost. In rev-vdW-DF2 it had the lowest surface energy, by only 1 to 3%, of 38 endings of 9 low-index faces that aren't polar, each in its smallest cell, at chemical potentials midway between those of the film's equilibria with its two neighbouring solids. In rev-vdW-DF2's tests of this slab with Cl, CO and an adatom, a finer k-mesh than the energies' moved an energy of adsorption by up to 0.03 eV (1.6%), and more held layers by 0.07 eV (4.1%), where the percentages are of those energies' mean size.", "method": "Plane-wave PAW DFT in our DFT code. rev-vdW-DF2 made the structures and vibrations, from starts that learned potentials proposed, and r²SCAN+rVV10, optB88-vdW and RPBE are single points on those structures. optB88-vdW is close kin to rev-vdW-DF2, so their agreement shows little. RPBE has no dispersion, so it binds large fragments too weakly, to the slab and to each other. A star marks what is adsorbed. Energies are electronic, with no zero-point energy unless they say so. PET-MAD ran with D3 dispersion. The slab is Ir48Si48, with its lowest 48 atoms held, in a cell of 1.57 nm² by 25 Å, with a dipole correction. Its k-mesh is 2×2 shifted for structures and 2×2 shifted for energies, which are extrapolated from a Gaussian smearing of 0.2 eV. Each energy had a search for lower electronic states. rev-vdW-DF2's also tested for a magnet, and the other methods have spin only where it found one. In a bond or a structure the slab's atoms are marked (s) and the layer's (l), and z is from the slab's highest atom under the layer alone. Atoms count as bonded within 1.22 times the sum of their covalent radii plus 0.1 Å, and hollows of different stacking aren't told apart. Wavenumbers are with the slab held still, so by the reduced mass the stretch of a bond to one of its atoms is too low, by up to about half where that atom is much the lighter. The layer is held still too, so the stretch of a heavy atom's bond to one of its light atoms can be several times too low. The layer's copies are spectators, and whatever the equation names is added to them. Every structure has that same count, which stay whole on the slab but are arranged anew, and its energy is taken against the layer alone, as its own search arranged it, which needn't be the lowest way. What is added can squeeze the spectators into the rest of a small cell, which can cost more than on a wide face at this coverage. Only a metal atom that is added, bare or in a complex, may bond to spectators, and not if one of its ligands is their like. Any other bond to one counts as another species, and so as another step. Whether such a layer would form, or last at a process's temperature, isn't tested here.", "the_layer_alone_in_rev-vdW-DF2": {"copies_by_their_bonds": {"Cl to 1 Si": 8, "Cl to 2 Ir": 4}}, "known_errors": ["Against 9 binding energies of H, O and small molecules on Ru, Rh and Ir, derived from measurements, the mean absolute error was 0.33 eV (29% of the mean size) in rev-vdW-DF2, 0.49 (43%) in r²SCAN+rVV10, 0.33 (29%) in optB88-vdW and 0.29 (25%) in RPBE. In rev-vdW-DF2, all of them were too strong. RPBE's error is mostly that of NH₃ and two alkanes, which it binds too weakly or not at all. In rev-vdW-DF2, 7 differences between them of over 0.2 eV (0.61 on average) were 25% off, and 100% had the right sign. So rev-vdW-DF2 missed our pass mark (0.2 eV and 25%, with differences under 50% off and 85% right in sign). Trends between faces are barely tested. No measured case had a halogen, a precursor or a large ligand, or was on Mo or a compound.", "In all 26 whole reactions that were checked against tabulated enthalpies (of metal halides, carbonyls and RuO₄), all four methods put the way from the gaseous precursor to the film too far uphill, by a mean 1.6 to 1.9 eV a molecule (47% to 57% of the mean size). Their spread doesn't show this error, and how it's shared among the steps is unknown.", "That check is of clean faces. Among spectators only two values were checked, water's binding among O on Ru and CO's barrier to burning among O on Rh (with 0.44 of a layer, against the measured 0.5), and the mean absolute error was 0.18 eV (20% of the mean size) in rev-vdW-DF2, 0.33 (37%) in r²SCAN+rVV10, 0.18 (21%) in optB88-vdW and 0.27 (30%) in RPBE. These are too few for a pass.", "A lower arrangement may exist. A fragment that is no step's reactant has seldom had such a start.", "Of 161 random states and tops on covered faces, a search twice as long from another seed found one lower by over 0.1 eV for 29 (18%), by 1.12 eV at most, and only a higher one for 25. It found one for 1 of the 2 that had none.", "In 14 random cases with no spin in the narrower cells, VASP's r²SCAN+rVV10 gave the saddles' heights over their two ends within 0.008 eV of this program's on average (1.0% of their mean size), and 0.04 eV at worst."], "search": "The learned potential PET-MAD relaxed 56 starts, and then 32 changes to the lowest. The starts brought the free molecule down onto the layer or into a hole in it, or took its poses from the clean face, so a lower form may lie behind a barrier. Some were set aside, as it broke up (6 starts); it bonded to a spectator (3 starts). Another learned potential relaxed the lowest again. DFT relaxed 4 of the proposed structures.", "reaction": "IrCl(CO)3(g) → IrCl(CO)3*", "its_energy_eV": {"covered": {"rev-vdW-DF2": -0.71, "r²SCAN+rVV10": -1.0, "optB88-vdW": -0.61, "RPBE": 2.04, "range": "3.04 eV, 279% of their mean size (0.39 eV without RPBE)", "signs": "differ, but only by RPBE's"}, "clean": {"rev-vdW-DF2": -2.97, "r²SCAN+rVV10": -3.44, "optB88-vdW": -2.88, "RPBE": -1.57}}, "rise_from_the_clean_face_eV": {"rev-vdW-DF2": 2.25, "r²SCAN+rVV10": 2.44, "optB88-vdW": 2.27, "RPBE": 3.61, "range": "1.36 eV, 51% of their mean size (0.19 eV without RPBE)", "signs": "agree"}, "entrance": "PET-MAD pressed the molecule through the layer onto the slab and lifted it off in several ways, and DFT relaxed only the highest point of the lowest one or two, with the height of its centre held and springs that keep its bonds from stretching far, which can raise it. A point whose layer then moved by over 0.8 Å is passed over, so the easiest way in may be lower. It lay 3.6 Å from the slab, and at 0.57 eV against the free molecule in rev-vdW-DF2. It was still 1.3 Å above the layer there, so that energy probably comes from bending the molecule or rearranging the layer, which weren't told apart. It may be a real cost of getting ready to bind, or may be the search's. The layer moved by up to 0.3 Å in that relaxation, so a point further in may lie higher.", "in_rev-vdW-DF2": {"bonded": "Ir to 1 Ir and 1 Si; C to 1 Ir; Cl to 1 Si", "bonded_on_the_clean_face": "Ir to 2 Ir and 1 Si; C to 1 Ir; Cl to 1 Si", "bonds_to_the_slab_Å": {"Ir1–Si(s)": [2.36], "Ir1–Ir(s)": [2.87], "C4–Ir(s)": [2.06], "Cl8–Si(s)": [2.15]}, "own_bonds_Å": {"Ir1–C2": 1.97, "C2–O3": 1.15, "Ir1–C4": 2.04, "C4–O5": 1.19, "Ir1–C6": 1.89, "C6–O7": 1.15}, "bader_charge_e": -0.8, "bader_charges_e": {"Ir1": 0.26, "C2": 1.0, "O3": -1.08, "C4": 0.83, "O5": -1.08, "C6": 1.0, "O7": -1.08, "Cl8": -0.64}, "work_function_eV": {"the_layer_alone": 5.96, "with_it": 5.87}, "to_the_nearest_spectators_Å": ["C2–Cl(l) 3.14", "C4–Cl(l) 3.16", "Cl8–Cl(l) 3.24"], "structure_Å": "Ir1 0.00 0.00 1.73; C2 1.66 -0.10 2.79; O3 2.51 0.06 3.54; C4 -0.13 -1.97 1.22; O5 0.15 -2.91 1.89; C6 -1.31 -0.05 3.09; O7 -2.12 -0.09 3.91; Cl8 0.70 2.72 2.03; Ir(s) 0.81 0.61 -0.96; Si(s) -1.50 0.42 -0.05; Ir(s) -0.74 -1.89 -0.75; Si(s) 0.98 2.86 -0.09; Cl(l) 3.28 -2.68 2.04; Cl(l) -2.98 -3.04 2.09; Cl(l) 3.78 3.05 1.08"}, "doubts": ["Some of these results are doubtful; see the notes after them."], "notes_on_the_results": {"doubts": ["IrCl(CO)3* is 0.21 eV higher in rev-vdW-DF2 in the lowest pose found with no bond past the usual limit.", "In rev-vdW-DF2 1 of 4 starts of IrCl(CO)3* didn't stay as they were. The lowest of those became IrCl(CO)2* + CO*, 0.08 eV above the given state, which may be short-lived.", "On PET-MAD 6 of 56 starts of IrCl(CO)3* broke up, so it may split where it reaches the slab, as most of those starts put it in a ready hole in the layer. Its state is only the lowest that stayed whole.", "In rev-vdW-DF2 3 of 5 starts of IrCl(CO)3* on the clean face didn't stay as they were. The lowest of those became IrCl(CO)2* + CO*, 0.33 eV below the given state, which may be short-lived.", "On PET-MAD 38 of 112 starts of IrCl(CO)3* on the clean face broke up, so it may split as it lands. Its state is only the lowest that stayed whole."]}, "run_times": ["a search for a fragment's layers with the learned potential PET-MAD (120 atoms): 4,595 s on 16 vCPUs (AMD EPYC).", "anneals by molecular dynamics, and relaxations with a learned potential, and not DFT (108 atoms): 112 s on one shared H100.", "relaxations with a learned potential, and not DFT, 2 runs (108 to 116 atoms): 1 to 2 s each on one shared H100.", "rev-vdW-DF2 relaxation of a slab in our DFT code, 9 runs (108 to 116 atoms): 113 to 449 s each on 16 vCPUs (AMD EPYC, Intel Xeon).", "rev-vdW-DF2 single point on a slab in our DFT code, with a search for lower electronic states, 7 runs (108 to 116 atoms): 39 to 763 s each on 16 vCPUs (AMD EPYC, Intel Xeon).", "a search for a fragment's poses with the learned potential PET-MAD (104 atoms): 1,069 s on 16 vCPUs (AMD EPYC).", "a search for a fragment's poses among spectators with the learned potential PET-MAD (116 atoms): 937 s on 16 vCPUs (AMD EPYC).", "r²SCAN+rVV10 single point on a slab in our DFT code, with a search for lower electronic states, 4 runs (108 to 116 atoms): 173 to 238 s each on 16 vCPUs (AMD EPYC, Intel Xeon).", "optB88-vdW single point on a slab in our DFT code, with a search for lower electronic states, 4 runs (108 to 116 atoms): 49 to 85 s each on 16 vCPUs (AMD EPYC, Intel Xeon).", "RPBE single point on a slab in our DFT code, with a search for lower electronic states, 4 runs (108 to 116 atoms): 28 to 105 s each on 16 vCPUs (AMD EPYC, Intel Xeon).", "rev-vdW-DF2 force constants of an adsorbate by finite differences in our DFT code, 2 runs (116 atoms): 577 to 1,184 s each on 16 vCPUs (AMD EPYC, Intel Xeon).", "rev-vdW-DF2 relaxation with a molecule's height held in our DFT code, with the learned potential PET-MAD choosing the steps, 2 runs (116 atoms): 246 to 381 s each on 16 vCPUs (AMD EPYC)."]}